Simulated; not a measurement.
{"formula": "ZnSc2S4", "space_group": "Fd-3m", "property": "the gap's shift by zero-point motion and by warming, and its slope", "method": {"name": "the gap with temperature, starting from the crystal as relaxed in r²SCAN", "program": "VASP 6.6.1; our DFT code; the learned potential PET-OMAD; the learned potential PET-MAD", "settings": {"functional": "r2SCAN"}, "run_in": "r²SCAN", "by_quantity": ["band gap: r²SCAN's gap plus its shift to 300 K, by r²SCAN's harmonic phonons, and in part a learned potential's expansion of a structure that it relaxed and DFT didn't", "slope of the gap with temperature, zero-point shift of the gap: r²SCAN's harmonic phonons, and in part a learned potential's expansion of a structure that it relaxed and DFT didn't"], "in_general": "Second-order perturbation theory (Allen, Heine and Cardona, non-adiabatic) shifts the ground state's band edges by PBEsol's or r²SCAN's harmonic phonons, corrected for long polar waves. Thermal expansion comes from a learned potential, which relaxes the crystal itself, and its effect from the ground state's method. Anharmonicity, spin–orbit coupling and excitons are omitted. PBE's zero-point shifts mostly lie within 25% of measured ones (Miglio and others, 2020), and slopes are usually too gentle. A run that names no functional takes r²SCAN where the tool allows that for the crystal, and otherwise PBEsol. In our tests on 15 crystals, r²SCAN's zero-point shifts were 40% over measured ones at the median. PBEsol's shifts are ABINIT's or Quantum ESPRESSO 7.5's, with our own pseudopotentials. r²SCAN's are VASP's, from displaced supercells. Our scripts join the sums and work out α, the expansion, supercells' force constants and, outside ABINIT, the longest waves."}, "caution": "Some of these results are doubtful; see the notes after them.", "values": {"zero-point_shift_of_the_gap_with_r²SCAN's_phonons_in_meV": -69, "shift_of_the_gap_at_300_K_from_the_static_crystal's_with_r²SCAN's_phonons_in_meV": -60, "change_of_the_gap_with_temperature_near_300_K_with_r²SCAN's_phonons_in_meV/K": 0.006, "change_of_the_gap_with_temperature_near_300_K_at_a_fixed_lattice_with_r²SCAN's_phonons_in_meV/K": -0.043, "zero-point_shift_of_the_gap_at_a_fixed_lattice_with_r²SCAN's_phonons_in_meV": -81, "shift_of_the_gap_at_300_K_at_a_fixed_lattice_with_r²SCAN's_phonons_in_meV": -80, "band_gap_at_300_K_with_r²SCAN's_phonons_in_eV": 0.87, "Fröhlich_coupling_α_of_the_more_strongly_coupled_carrier_with_r²SCAN's_phonons": 1.2}, "structure": {"origin_choice": 2, "cell": {"a": 10.491}, "sites": [["Zn", "8a", 0.125, 0.125, 0.125], ["Sc", "16d", 0.5, 0.5, 0.5], ["S", "32e", 0.2545, 0.2545, 0.2545]], "relaxed_in": "r²SCAN", "starting_structure": "a calculated one from the Materials Project"}, "notes_on_the_results": {"notes": ["The gap with temperature, by the non-adiabatic theory of Allen, Heine and Cardona in VASP, with r²SCAN's electrons and harmonic phonons in the ground state's own cell. Between the ground state's band edges this calculation has a gap of 0.94 eV.", "At a fixed lattice, zero-point motion moves the valence edge (at Γ) by +58 meV and the conduction edge (at Γ) by −22, and so the gap by −81. At 300 K these are +79, −1 and −80 meV.", "For comparison, the long-range field of polar phonons alone would bind a hole by 54 meV (α = 1.2, with ⟨√m⟩² = 0.71 electron masses), and an electron by 35 meV (α = 0.8, with ⟨√m⟩² = 0.31 electron masses). That is Fröhlich's αħω, with ε∞ = 6.8, ε₀ = 15.2 and a mean polar phonon of 44 meV. The Born charges and ε∞ are by perturbation theory in our DFT code, with r²SCAN.", "The phonons' mean energy is 28 meV. The atoms' root mean square displacements along one axis at 0 and 300 K are, in pm: S 5.0 and 8.6; Sc 4.7 and 8.8; Zn 4.7 and 9.8.", "The thermal expansion is by the quasi-harmonic approximation to first order, in the learned potential PET-OMAD, on a structure that the potential relaxed and DFT didn't. Put on the ground state's own cell, it changes the volume by +0.56% at 0 K and +1.02% at 300 K. In r²SCAN that moves the gap by +11 and +20 meV, with a slope of +0.049 meV/K near 300 K. A second learned potential, PET-MAD, gives its own expansion, likewise of a structure that it relaxed, by which the gap in r²SCAN moves by +11 and +19 meV, with a slope of +0.047 meV/K. Such potentials' expansions are typically 10 to 20% off measurement.", "In all, the gap lies −69 meV from the static crystal's at 0 K, and −60 meV at 300 K. Near 300 K it changes by +0.006 meV/K: −0.043 by vibrations and +0.049 by expansion. With r²SCAN's static gap of 0.93 eV, that leaves 0.87 eV at 300 K.", "The phonons were calculated in one supercell, of 56 atoms and with one wave vector for its electrons, and interpolated to a mesh of 10×10×10, with a correction for longer polar waves. Halving that mesh moves the shifts at 0 and 300 K by 26 and 19 meV, and the slope by 0.05 meV/K, so they are rough. The sum's broadening, of 20 meV, makes the polar phonons' part of the slope a tenth or two too steep."], "on_the_method": {"caveats": ["The phonons were calculated in one supercell, of 56 atoms and with one wave vector for its electrons, and interpolated to a mesh of 10×10×10, with a correction for longer polar waves. Halving that mesh moves the shifts at 0 and 300 K by 26 and 19 meV, and the slope by 0.05 meV/K, so they are rough.", "A second learned potential, PET-MAD, gives its own expansion, likewise of a structure that it relaxed, by which the gap in r²SCAN moves by +11 and +19 meV, with a slope of +0.047 meV/K. Such potentials' expansions are typically 10 to 20% off measurement."]}}, "run_times": {"this_calculation": ["Our DFT code, r²SCAN single point, 8 runs (14 atoms, 5×5×5 k-mesh): 9 to 12 s each on 4 vCPUs (Intel Xeon), summing to 81 s.", "Our DFT code, r²SCAN DFPT permittivity and Born charges with their ground state (14 atoms, 5×5×5 k-mesh, further k-points of its own for the field's response): 22 s on 16 vCPUs (AMD EPYC).", "The learned potential PET-OMAD, relaxation, and quasi-harmonic phonons in supercells (14-atom unit cell): 77 s on 4 vCPUs (AMD EPYC).", "Our DFT code, r²SCAN single point with band energies, 7 runs (14 atoms, 5×5×5 k-mesh, bands at 8 k-points): 11 to 12 s each on 4 vCPUs (Intel Xeon), summing to 80 s.", "The learned potential PET-MAD, relaxation, and quasi-harmonic phonons in supercells (14-atom unit cell): 1.8 min on 4 vCPUs (AMD EPYC)."]}}